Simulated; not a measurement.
{"formula": "AgIn5Se8", "space_group": "P-42m", "property": "point defect", "of": {"defect": "Se vacancy", "site": ["Se", "4n", 0.2754, 0.2754, 0.8836]}, "method": {"name": "HSE06 supercell at one k-point, with the atoms held where r²SCAN+rVV10 left them after a search in PBEsol, and corrected for its size", "program": "VASP 6.6.1, with our DFT code for the band gap and the permittivities, and pydefect 0.10.1 for the correction", "known_error": "Seven anion vacancies' levels were 0.5 eV from measured ones on average."}, "notes": ["Charges from +2 to −2 were calculated, in a supercell of 56 atoms whose images lie 11.6 Å apart. There, at one mean-value k-point, away from Γ, VASP relaxed 14 defect structures with PBEsol, and then, with r²SCAN+rVV10, the best at each charge that the defect held. A relaxation stops, often at its first step in the second functional, once it is predicted to gain under 4 meV more in the first or 8 meV in the second, and that gain is counted. One that runs out of steps may have up to 50 meV left. The size correction (after Kumagai and Oba) uses a static permittivity of 10.4 to 11.5 by axis. Of two sites it is on the one that is lowest at a charge of +2, by 0.10 eV in PBEsol. Its other charges were started only there, and on another site its levels may differ.", "The remaining notes are on the crystal's structure and ground state.", "A real form can lie above another if it is made at high pressure or temperature. DFT can also misrank two forms, as r²SCAN puts rutile above anatase, and hcp Co above bcc.", "r²SCAN+rVV10 puts Cu's and Ag's filled d levels too high, so such a compound's gap is typically 0.6 to 1.1 eV too narrow, and can close."], "caution": "Some of these results are doubtful; see the notes after them.", "structure": {"cell": {"a": 5.799, "c": 11.761}, "sites": [["Ag", "1a", 0, 0, 0], ["In", "1b", 0.5, 0.5, 0.5], ["In", "4m", 0, 0.5, 0.2453], ["Se", "4n", 0.225, 0.225, 0.3883], ["Se", "4n", 0.2754, 0.2754, 0.8836]], "relaxed_in": "r²SCAN+rVV10", "starting_structure": "a measured one from the Crystallography Open Database"}, "values": {"host_band_gap_eV": 1.18, "stable_charges": [2, 0], "transition_levels": [{"charges": "+2/0", "above_valence_band_eV": 0.19, "below_conduction_band_eV": 0.99}]}, "ground_state": {"method": "r²SCAN+rVV10", "program": "our DFT code", "energy_above_hull_meV_per_atom": 6, "magnetic_order": "none"}, "notes_on_the_results": {"notes": ["VASP then ran HSE06 on five of the defect's structures and on the perfect cell, with the atoms held. Those are the states that were stable in r²SCAN or might become so, and the hybrid hasn't tested any other charge. The valence-band top is the perfect cell's highest level, moved by r²SCAN's step from its k-point to the true top, and the gap of 1.2 eV is HSE06's by our DFT code.", "As the Fermi level rises through the gap, the defect's charge goes from +2 to 0. (+2/0) lies 0.19 eV above the valence-band top and 0.99 eV below the conduction-band bottom. It takes more than one electron at once (negative U), and there the charge +1 lies 0.21 eV higher. No negative state was found to be stable in the gap (though the crossing (0/−1) lies only 0.24 eV inside the conduction band).", "Counting from the valence-band top, the study from r²SCAN+rVV10's energies, in the same gap, has (+1/0) at 0.15 eV.", "At a charge of +2, its 2 nearest In (at first 2.56 Å away) move about 0.7 Å outwards, and its nearest Ag (at first 2.64 Å away) moves about 0.6 Å outwards. At a charge of 0, its 2 nearest In (at first 2.56 Å away) move about 0.45 Å inwards, and its nearest Ag (at first 2.64 Å away) moves about 0.6 Å outwards.", "That near the valence-band top, and at so high a charge, (+2/0) may not lie in the gap at all, given the error of the correction for the cell's size.", "The remaining notes are on the crystal's structure and ground state.", "The crystal lies 6 meV per atom above another structure of this formula, one built by analogy with a form of AgIn₅S₈, in space group F-43m."]}, "run_times": {"this_property": ["Our DFT code, r²SCAN single point, 2 runs (14 atoms): 17 s (32 k-points) and 29 s (100 k-points) on 4 vCPUs (AMD EPYC).", "Our DFT code, r²SCAN single point with band energies (14 atoms, 64 k-points, bands at 59 k-points): 21 s on 16 vCPUs (AMD EPYC).", "Our DFT code, r²SCAN single point with band energies (14 atoms, 64 k-points, bands at 14 k-points): 31 s on 4 vCPUs (AMD EPYC).", "Our DFT code, HSE06 single point with band energies (14 atoms, 75 k-points, bands at 2 k-points): 4.1 min on 16 vCPUs (AMD EPYC).", "Our DFT code, r²SCAN single point with band energies (14 atoms, 75 k-points, bands at 4 k-points): 15 s on 4 vCPUs (AMD EPYC).", "Our DFT code, r²SCAN DFPT Γ-point phonons, permittivity and Born charges with their ground state (14 atoms, 100 k-points, 405-point k-mesh for the density and further k-points of its own for the field's response): 4.1 min on 16 vCPUs (AMD EPYC).", "pydefect, finite-size charge corrections, 19 runs: 2 to 4 s each on 4 vCPUs (AMD EPYC), summing to 57 s.", "Its runs, timed or not, include those on the perfect crystal, and the semilocal search for the defect's structures."]}}